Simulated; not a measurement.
{"formula": "RbYZnBr6", "space_group": "P312", "property": "spin–orbit splittings at the band edges", "method": {"name": "r²SCAN with spin–orbit coupling", "program": "dft", "known_error": "In our tests on 11 semiconductors with no atom heavier than tellurium, r²SCAN's split-off energies were typically 5% under the measured ones (in Carrier and Wei, arXiv:cond-mat/0403409), while its gaps are usually too narrow, and its spin splittings have had only one test against measurement (Sakano et al., arXiv:1205.3005)."}, "notes": ["The bands, and so the gap, were made self-consistent with spin–orbit coupling, with no atom moved.", "Coordinates of k are in the reciprocal axes of the conventional cell.", "The remaining notes are on the crystal's structure and ground state.", "The gap of a halide in r²SCAN+rVV10 is typically 25 to 35% too narrow, by our tests."], "values": {"r²SCAN_gap_without_the_coupling_eV": 3.91, "r²SCAN_gap_with_the_coupling_eV": 3.77, "valence_top_at": "near k = (0, 0, 0.33)", "conduction_bottom_at": "Γ", "valence_spin_splitting_meV": 22, "valence_spin_splitting_coefficient_α_eV_Å": 0.1, "conduction_spin_splitting_meV": 0, "conduction_spin_splitting_coefficient_α_eV_Å": "under 0.05"}, "structure": {"cell": {"a": 7.001, "c": 7.406}, "sites": [["Rb", "1a", 0, 0, 0], ["Y", "1d", "1/3", "2/3", 0.5], ["Zn", "1f", "2/3", "1/3", 0.5], ["Br", "6l", 0.379, 0.018, 0.7103]], "relaxed_in": "r²SCAN+rVV10", "starting_structure": "a calculated one from the Alexandria database"}, "ground_state": {"method": "r²SCAN+rVV10", "program": "dft", "energy_above_hull_meV_per_atom": 55, "magnetic_order": "none"}, "notes_on_the_results": {"notes": ["Without the coupling, neither edge is a threefold level that lies clear of the other bands, so no split-off energy is given.", "Spins at the valence edge: the band's two branches lie 22 meV apart. The edge lies 0.141 Å⁻¹ from A, where time reversal makes them meet, and 8.4 meV higher than the band there. Near A they part by 2αk, with a linear coefficient α of 0.10 eV Å along [0 0 1] and next to nothing across it. The spins keep mostly to one axis, along [0 0 1]. Their component along it makes up 100% of their squared length, with each direction of k weighted by its splitting squared. Rashba's pattern makes up 0% of the spins' squared length, with the same weights.", "Spins at the conduction edge: the band's two branches lie within 1 meV of each other. Near Γ they have no splitting that is linear in k, or one with a coefficient under 0.05 eV Å. The fit gives about 0.036, which is too small to be resolved here."]}, "run_times": {"this_property": ["r²SCAN single point, 2 runs (9 atoms): 7 s (48 k-points) and 13 s (150 k-points) on 4 vCPUs (Intel Xeon).", "r²SCAN single point with band energies, 2 runs (9 atoms, 48 k-points): 13 s (bands at 10 k-points) and 22 s (bands at 33 k-points) on 4 vCPUs (Intel Xeon).", "r²SCAN+SOC single point with band energies (9 atoms, 48 k-points, with a search for the band edges over many further k-points): 37 s on 16 vCPUs (Intel Xeon).", "Together these used 14 vCPU-minutes."]}}